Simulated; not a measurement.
{"guest": "C", "face": "Mo₃Si(110)", "about": "C in place of Si, from the face inwards. That bears on whether it gathers at the face of a growing film of Mo3Si, or is buried in it. The face was cut from the crystal with a = 4.89 Å, with Si outermost.", "method": "Plane-wave PAW DFT in VASP 6.6.1, with its usual datasets at 450 eV. rev-vdW-DF2 made the structures, from the proposals of the learned potential PET-MAD. RPBE, BEEF-vdW and r²SCAN+rVV10 are single points on those, with all lengths scaled to each one's own lattice. The face is an ideal one, in a small cell with no other defect, and energies are electronic unless they say otherwise. The slab is Mo36Si16, 10.1 Å thick with its lowest 16 atoms held, in a cell of 0.68 nm² by 23.9 Å. Its k-mesh is 3×3 for structures and 4×4 shifted for energies, which are extrapolated from a Gaussian smearing of 0.2 eV, and have a dipole correction. The slab's runs have no spin, and each state was tested for a magnet from one start in rev-vdW-DF2. Against rev-vdW-DF2's, lengths are +0.8% in RPBE, +0.4% in BEEF-vdW, -0.2% in r²SCAN+rVV10. The guest is counted from CH4 less 2 H2, in the gas, and the atom that it replaces from solid Si, which needn't be in equilibrium with this compound.", "search": "One Si atom was replaced in each of 2 of its planes. At each site, PET-MAD relaxed 32 starts up to 1.5 Å off the site, and DFT the lowest one or two that stayed within 2.4 Å of it and left the other atoms on theirs. Any structure in which whole planes of the film had slid was set aside, even if lower, since these values are for the unfaulted film. The guest may be lower between the atoms, on top of the face, or where a neighbour has filled the site, none of which is sought here, and nor is any barrier.", "known_errors": ["Our check against measurements, mostly quoted ones, had only lone atoms in pure metals, with no halogen and only two on a lattice site. It added the interstitials' zero-point energies. For the deepest H's energy against the enthalpy of solution in the bulk, in 14 cases (H), rev-vdW-DF2 was off by a mean 0.11 eV (24% of their mean size), and by 21% in the changes between them, which met our mark. The first figure is 42% in RPBE, 52% in BEEF-vdW and 23% in r²SCAN+rVV10. For the face's state against the deepest, beside the enthalpy of segregation, in 15 cases (C, S, Si and H), rev-vdW-DF2 was off by a mean 0.29 eV (23% of their mean size), and by 56% in the changes between them, which missed our mark. The first figure is 25% in RPBE, 25% in BEEF-vdW and 30% in r²SCAN+rVV10. Those on a lattice site were off by 0.70 eV (50%) and 0.75 eV (79%), against measurements that we had marked beforehand as weak.", "In random samples, the differences between a case's states and tops moved by a mean 0.01 eV (1% of their mean size) and at most 0.10 eV, in 174 cases, with two more k-points each way in rev-vdW-DF2. Lone atoms' formation energies then moved by a mean 0.01 eV (1% of their mean size) and at most 0.14 eV, in 171 cases. The Bader charges' grid wasn't tested.", "Our DFT code, a second code with its own datasets, differed on the energies between states and tops by a mean 0.02 eV (1% of their mean size) and at most 0.14 eV, in 122 cases, and in r²SCAN+rVV10 by a mean 0.02 eV (1% of their mean size) and at most 0.15 eV, in 122 cases. It didn't repeat the formation energies.", "On lattice sites, a larger slab moved those differences in rev-vdW-DF2 by a mean 0.11 eV (13% of their mean size) and at most 0.53 eV, in 18 cases, and the formation energies by a mean 0.09 eV (5% of their mean size) and at most 0.59 eV, in 20 cases.", "Between the atoms, a larger slab moved those differences in rev-vdW-DF2 by a mean 0.08 eV (4% of their mean size) and at most 0.37 eV, in 9 cases, and the formation energies by a mean 0.05 eV (4% of their mean size) and at most 0.20 eV, in 9 cases.", "With three times the starts, on the same potential, 1 of 119 states and 1 of 15 tops were new or over 0.05 eV lower."], "sites": [{"site_under_the_outermost_atoms_Å": 0.0, "the_guest_lies": "in the site", "formation_energy_eV": {"rev-vdW-DF2": 3.06, "RPBE": 3.42, "BEEF-vdW": 3.17, "r²SCAN+rVV10": 3.35, "range": "0.36 eV, 11% of their mean size", "signs": "agree"}, "energy_over_that_at_3.2_Å_eV": {"rev-vdW-DF2": -1.68, "RPBE": -1.74, "BEEF-vdW": -1.84, "r²SCAN+rVV10": -1.92, "range": "0.24 eV, 13% of their mean size", "signs": "agree"}, "in_rev-vdW-DF2": {"move_off_the_site_Å": 0.53, "height_over_the_clean_face's_outermost_atoms_Å": -0.51, "nearest_neighbours_Å": {"Mo": [2.07, 2.35, 2.35, 2.41, 2.43, 2.44]}, "bader_charge_e": -1.21, "largest_move_of_a_film_atom_Å": 0.16, "it_and_its_neighbours_Å": "C 0.00 0.00 -0.51; Mo 0.62 -0.44 -2.44; Mo 1.77 1.55 -0.57; Mo -0.87 -2.19 -0.57; Mo 1.97 -1.39 -0.58; Mo -0.82 2.06 -1.52; Mo -2.22 0.08 -1.52"}}, {"site_under_the_outermost_atoms_Å": 3.2, "the_guest_lies": "beside or over the vacancy, rather than in it", "formation_energy_eV": {"rev-vdW-DF2": 4.74, "RPBE": 5.16, "BEEF-vdW": 5.02, "r²SCAN+rVV10": 5.27, "range": "0.53 eV, 11% of their mean size", "signs": "agree"}, "in_rev-vdW-DF2": {"move_off_the_site_Å": 1.16, "height_over_the_clean_face's_outermost_atoms_Å": -2.13, "nearest_neighbours_Å": {"Mo": [1.95, 2.15, 2.38, 2.38]}, "bader_charge_e": -1.12, "largest_move_of_a_film_atom_Å": 0.34, "it_and_its_neighbours_Å": "C 0.00 0.00 -2.13; Mo -0.34 0.24 -0.23; Mo -1.73 1.23 -2.43; Mo -1.78 -1.55 -2.38; Mo 0.87 2.20 -2.38"}}], "run_times": ["rev-vdW-DF2 single points on a crystal at several volumes in VASP, 2 runs (2 to 8 atoms): 395 to 710 s each on 16 vCPUs (AMD EPYC).", "RPBE single points on a crystal at several volumes in VASP, 2 runs (2 to 8 atoms): 23 to 120 s each on 16 vCPUs (AMD EPYC).", "BEEF-vdW single points on a crystal at several volumes in VASP, 2 runs (2 to 8 atoms): 395 to 517 s each on 16 vCPUs (AMD EPYC, Intel Xeon).", "r²SCAN+rVV10 single points on a crystal at several volumes in VASP, 2 runs (2 to 8 atoms): 367 to 455 s each on 16 vCPUs (AMD EPYC).", "a search with the learned potential PET-MAD, 3 runs (52 atoms): 41 to 54 s each on 16 vCPUs (AMD EPYC).", "rev-vdW-DF2 relaxation of a slab in VASP, with the learned potential PET-MAD choosing the steps, 4 runs (52 atoms): 652 to 1,158 s each on 16 vCPUs (AMD EPYC, Intel Xeon).", "rev-vdW-DF2 single point on a slab in VASP, with Bader's charges by critic2, 3 runs (52 atoms): 538 to 709 s each on 16 vCPUs (AMD EPYC, Intel Xeon).", "RPBE, BEEF-vdW and r²SCAN+rVV10 single points on a slab in VASP, 3 runs (52 atoms): 1,838 to 2,684 s each on 16 vCPUs (AMD EPYC).", "rev-vdW-DF2 test for spin in VASP, 3 runs (52 atoms): 1,131 to 1,383 s each on 16 vCPUs (AMD EPYC).", "rev-vdW-DF2 relaxation of a molecule, and its single points in four functionals, in VASP, 2 runs (2 to 5 atoms): 132 to 153 s each on 16 vCPUs (AMD EPYC)."]}